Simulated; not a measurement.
{"property": "hyperfine couplings of a paramagnetic defect, as ESR and ENDOR would see them", "host": "β-Si₃N₄", "formula": "Si3N4", "defect": "Mg on a site of Si next to O on a site of N", "symbol": "Mg_Si–O_N", "charge": 1, "spin_S": "1", "lies_on": "site 2 of N's 2 kinds (3 Si at a mean 1.74 Å in the crystal)", "method": "Every coupling is calculated by DFT, and not measured, in the plane-wave PAW program VASP 6.6.1 (a patched build), with the tensors as in Szász, Hornos, Marsman and Gali (Phys. Rev. B 88, 075202). Each is under its method's name: the screened hybrid HSE06; DD-PBE0, an unscreened hybrid with a share of 1/ε∞ = 0.248 of exact exchange (with ε∞ from r²SCAN in our DFT code); the meta-GGA r²SCAN; or the GGA PBEsol. With less exact exchange a trapped carrier tends to spread further. The cell has 168 sites, on r²SCAN's lattice from our DFT code, with the Γ point alone, a cutoff of 405 eV and the PAW files Mg_pv, N, O and Si_GW. The starting structure and the spin came from an earlier search over sites, shapes and spins, in r²SCAN and HSE06 in our DFT code. HSE06 relaxed it at that spin, aiming at forces under 0.05 eV/Å. Each method was then made self-consistent at that one structure and spin, from HSE06's orbitals. The contact term includes VASP's perturbative term for the core's polarisation at N and O, which VASP finds with a GGA's potential in every method. It leaves out the frozen core's polarisation at Mg and Si. No zero-field splitting is given, since this method can't give one for spins on heavier atoms or on separate anions. The calculation is scalar-relativistic, with no spin–orbit coupling, and so has no g shift and no orbital term. It has no vibrations either. Nuclear spins, moments and abundances are from EasySpin's table, after Stone (IAEA INDC(NDS)-0658 and 0650).", "lab_check": "For nuclei other than transition-metal guests' own, the method passed its check against 73 measured couplings of 45 centres: HSE06's median error in a coupling's size was 7%, with 65 within 30%. DD-PBE0's was 7%, r²SCAN's 10% and PBEsol's 19%. HSE06's median error in 16 measured quadrupole couplings' sizes was 8%, and 58 of 71 centres had the point group of their source's model. Signs weren't checked, and many of the measured values were read from abstracts or from others' tables. Another 8 measured centres have no finished calculation.", "known_error": "In tests in HSE06 on a few centres, the largest coupling of the atom with the most spin changed by up to 7% in a cell twice as large (5 centres, in SiC, AlN, Si₃N₄ and HfO₂), by up to 3% with a higher cutoff and finer grids (9 centres), and by under 1% when relaxed further (10). In the first two of those tests, weaker couplings changed by up to 11% and 6%. All of those were at the Γ point. For five more centres in smaller cells of InGaZnO₄, In₂O₃ and ZnO, three of them at a mean-value point, the higher cutoff and finer grids changed none by over 4%. In narrower gaps the spin reaches further, and the errors are larger: for Se⁺ in Si, in PBEsol, 512 sites on a mesh changed the nearest Si's coupling by about 20%, and a weaker one by over a factor of two. Each PAW file was tested on a few small radicals or free ions, against all-electron X2C in PySCF in the same functional, with the coupling's operator by our own code. Each isotope below has VASP's error in a for the worst test with s-like spin, and for the worst with pure p or d spin, whose a comes from polarisation alone, where there was such a test. Those errors are percentages of the all-electron HSE06 value, and a positive one lies on the side away from zero. With p or d spin, much of r²SCAN's and PBEsol's difference from HSE06 in a is this error in the core's treatment, so b and the atoms' spins compare the functionals more fairly. The field gradients weren't tested in that way. Quadrupole couplings of B, Zn, Ga, Ge and In may be somewhat off. Searching 61 defects again, with three times the random moves, found a lower state at 7 of their 183 stable charges (4%).", "definitions": "Couplings are for H = S·A·I, with the state's whole spin S, and include the sign of the isotope's magnetic moment. The isotropic part a is the contact term. The axial part b is half of the dipolar principal value of largest size, so an axial tensor has a + 2b along its axis and a − b across it. At g = 2, 28.0 MHz splits a line by 1 mT. Vzz is the electric field gradient's principal value of largest size, and η is |Vxx − Vyy|/|Vzz|. In the methods other than HSE06, b and Vzz are from the principal values whose axes lie nearest to HSE06's. An atom's spin is the net spin, in electrons, of all the space that is nearer to it than to any other atom, so a vacancy's is shared among its neighbours. The parts by angular momentum are those within its PAW sphere, which misses much of a diffuse orbital and can take in some of a neighbour's. Places are in Å from the defect's middle. They and the axes are in the Cartesian frame of the primitive cell below. A small v is a vacancy.", "structure_in_HSE06": {"in_words": "One O lies on a 3-fold site of N, with 2 Si at 1.68 to 1.71 Å and 1 Mg at 1.94 Å. One Mg lies on a 4-fold site of Si, with 3 N at 1.90 to 2.01 Å and 1 O at 1.94 Å. Those two atoms are 1.94 Å apart.", "atoms_as_element_x_y_z_spin": ["O -0.05 0.49 -0.84 0.00", "Mg 0.05 -0.49 0.84 0.00", "Si -0.03 -0.58 -2.13 0.00", "Si -0.23 2.18 -0.65 0.00", "N -0.05 0.47 2.48 0.03", "N 1.54 -1.78 0.84 0.73", "N -1.55 -1.70 0.84 0.71"]}, "spin_on_all_atoms_by_element": {"HSE06": {"Mg": 0.0, "N": 2.01, "O": 0.0, "Si": -0.01}, "DD-PBE0": {"Mg": 0.0, "N": 2.0, "O": 0.0, "Si": 0.0}, "r²SCAN": {"Mg": 0.0, "N": 2.03, "O": 0.0, "Si": -0.03}, "PBEsol": {"Mg": 0.0, "N": 1.99, "O": 0.0, "Si": 0.01}}, "isotopes": {"²⁵Mg": {"I": "5/2", "γ/2π_MHz/T": -2.608, "Q_barn": 0.199, "natural_abundance_percent": 10.0, "tests_on_radicals": {"with s-like spin": {"all_electron_a_in_HSE06_MHz": -177, "VASP's_error_percent": {"HSE06": 0, "r²SCAN": -6, "PBEsol": 0}}, "VASP's_error_in_b_in_HSE06_percent": 1}}, "¹⁷O": {"I": "5/2", "γ/2π_MHz/T": -5.774, "Q_barn": -0.0256, "natural_abundance_percent": 0.038, "tests_on_radicals": {"with s-like spin": {"all_electron_a_in_HSE06_MHz": -275, "VASP's_error_percent": {"HSE06": 3, "r²SCAN": 15, "PBEsol": 6}}, "with pure p spin": {"all_electron_a_in_HSE06_MHz": -58.8, "VASP's_error_percent": {"HSE06": 5, "r²SCAN": 69, "PBEsol": 19}}, "VASP's_error_in_b_in_HSE06_percent": 2}}, "¹⁴N": {"I": "1", "γ/2π_MHz/T": 3.078, "Q_barn": 0.02044, "natural_abundance_percent": 99.632, "tests_on_radicals": {"with s-like spin": {"all_electron_a_in_HSE06_MHz": 127, "VASP's_error_percent": {"HSE06": 2, "r²SCAN": 13, "PBEsol": 5}}, "with pure p spin": {"all_electron_a_in_HSE06_MHz": 26.2, "VASP's_error_percent": {"HSE06": 6, "r²SCAN": 67, "PBEsol": 22}}, "VASP's_error_in_b_in_HSE06_percent": 3}}, "²⁹Si": {"I": "1/2", "γ/2π_MHz/T": -8.465, "natural_abundance_percent": 4.6832, "tests_on_radicals": {"with s-like spin": {"all_electron_a_in_HSE06_MHz": -416, "VASP's_error_percent": {"HSE06": 1, "r²SCAN": -5, "PBEsol": 2}}, "with pure p spin": {"all_electron_a_in_HSE06_MHz": -145, "VASP's_error_percent": {"HSE06": 3, "r²SCAN": -15, "PBEsol": 8}}, "VASP's_error_in_b_in_HSE06_percent": -1}}}, "about_the_shells": "No symmetry was imposed on the runs. The approximate point group has those of the crystal's operations that keep the nearby atoms within 0.07 Å (0.2 Å in a flexible network, if its bonds match), and the main spins and their couplings within 15%, in HSE06 or on a mesh if one was run. Spins and tensors are averaged over it, since the supercell and its k-point often have less symmetry than the defect. Where they split like nuclei by more than that, the group found is too low. A shell is the nuclei of one element that lie about as far from the defect's middle and whose principal values match within about 5% of the largest, by symmetry or by chance. Its values are their mean, and its place, neighbours and axis are those of one of them. Only the defect's own atoms, those with the most spin and the most strongly coupled are given, and none that lies nearly as close to the defect's image in the next cell. The values are for one frozen structure, whose spin can be gathered on fewer atoms than ESR finds. A real centre that hops or tunnels between like distortions shows their average, and one on another of the host's sites may differ.", "approximate_point_group": "C1", "shells": [{"nucleus": "²⁵Mg", "count": 1, "role": "the defect's own", "place_Å": "0.05 -0.49 0.84", "from_the_nearest_atom_with_the_most_spin_Å": 1.97, "neighbours": "3 N at 1.90 to 2.01 Å and 1 O at 1.94 Å", "spin_on_each_atom": {"HSE06": -0.001, "DD-PBE0": -0.001, "r²SCAN": -0.003, "PBEsol": 0.0}, "spin_in_its_sphere_in_HSE06": {"s": -0.003, "p": -0.003, "d": 0.001}, "isotropic_a_MHz": {"HSE06": 3.26, "DD-PBE0": 3.26, "r²SCAN": 2.75, "PBEsol": 2.03}, "axial_b_MHz": {"HSE06": -0.07, "DD-PBE0": -0.08, "r²SCAN": -0.05, "PBEsol": -0.05}, "principal_values_in_HSE06_MHz": [3.4, 3.26, 3.11], "quadrupole_coupling_eQVzz/h_MHz": {"HSE06": -10.5, "DD-PBE0": -10.5, "r²SCAN": -9.62, "PBEsol": -8.78}, "η_in_HSE06": 0.61}, {"nucleus": "¹⁷O", "count": 1, "role": "the defect's own", "place_Å": "-0.05 0.49 -0.84", "from_the_nearest_atom_with_the_most_spin_Å": 3.24, "neighbours": "2 Si at 1.68 to 1.71 Å and 1 Mg at 1.94 Å", "spin_on_each_atom": {"HSE06": 0.001, "DD-PBE0": 0.001, "r²SCAN": 0.001, "PBEsol": 0.002}, "spin_in_its_sphere_in_HSE06": {"p": 0.001}, "isotropic_a_MHz": {"HSE06": 0.69, "DD-PBE0": 0.69, "r²SCAN": 0.59, "PBEsol": 0.39}, "core's_part_of_a_in_HSE06_MHz": 0.12, "axial_b_MHz": {"HSE06": -0.19, "DD-PBE0": -0.19, "r²SCAN": -0.17, "PBEsol": -0.13}, "principal_values_in_HSE06_MHz": [0.99, 0.78, 0.31], "axis_of_b_in_HSE06": "-0.55 -0.50 0.67", "quadrupole_coupling_eQVzz/h_MHz": {"HSE06": -5.25, "DD-PBE0": -5.24, "r²SCAN": -5.17, "PBEsol": -5.06}, "η_in_HSE06": 0.53}, {"nucleus": "¹⁴N", "count": 1, "role": "the one with the most spin in HSE06", "place_Å": "1.54 -1.78 0.84", "neighbours": "2 Si at 1.74 Å and 1 Mg at 1.97 Å", "spin_on_each_atom": {"HSE06": 0.731, "DD-PBE0": 0.734, "r²SCAN": 0.679, "PBEsol": 0.542}, "spin_in_its_sphere_in_HSE06": {"s": 0.018, "p": 0.486}, "isotropic_a_MHz": {"HSE06": 11.9, "DD-PBE0": 11.7, "r²SCAN": 21.2, "PBEsol": 6.84}, "core's_part_of_a_in_HSE06_MHz": -17.6, "axial_b_MHz": {"HSE06": 17.6, "DD-PBE0": 17.7, "r²SCAN": 16.7, "PBEsol": 12.9}, "principal_values_in_HSE06_MHz": [47.1, -6.1, -5.39], "axis_of_b_in_HSE06": "-0.02 0.02 1.00", "quadrupole_coupling_eQVzz/h_MHz": {"HSE06": 4.75, "DD-PBE0": 4.78, "r²SCAN": 4.36, "PBEsol": 3.22}, "η_in_HSE06": 0.66}, {"nucleus": "¹⁴N", "count": 1, "place_Å": "-1.55 -1.70 0.84", "from_the_nearest_atom_with_the_most_spin_Å": 3.09, "neighbours": "2 Si at 1.73 to 1.74 Å and 1 Mg at 2.01 Å", "spin_on_each_atom": {"HSE06": 0.707, "DD-PBE0": 0.716, "r²SCAN": 0.49, "PBEsol": 0.36}, "spin_in_its_sphere_in_HSE06": {"s": 0.016, "p": 0.458}, "isotropic_a_MHz": {"HSE06": 10.5, "DD-PBE0": 10.2, "r²SCAN": 13.4, "PBEsol": 3.73}, "core's_part_of_a_in_HSE06_MHz": -16.6, "axial_b_MHz": {"HSE06": 16.8, "DD-PBE0": 17.0, "r²SCAN": 11.9, "PBEsol": 8.33}, "principal_values_in_HSE06_MHz": [44.0, -6.39, -6.23], "axis_of_b_in_HSE06": "-0.51 0.86 0.02", "quadrupole_coupling_eQVzz/h_MHz": {"HSE06": 4.42, "DD-PBE0": 4.5, "r²SCAN": 2.57, "PBEsol": 1.42}, "η_in_HSE06": 0.66}, {"nucleus": "²⁹Si", "count": 1, "place_Å": "3.07 -0.95 0.85", "from_the_nearest_atom_with_the_most_spin_Å": 1.74, "neighbours": "4 N at 1.71 to 1.74 Å", "spin_on_each_atom": {"HSE06": 0.001, "DD-PBE0": 0.001, "r²SCAN": -0.002, "PBEsol": 0.003}, "spin_in_its_sphere_in_HSE06": {"s": -0.003, "p": -0.007, "d": 0.006}, "isotropic_a_MHz": {"HSE06": 14.2, "DD-PBE0": 14.2, "r²SCAN": 14.2, "PBEsol": 10.7}, "axial_b_MHz": {"HSE06": -0.18, "DD-PBE0": -0.18, "r²SCAN": -0.13, "PBEsol": -0.13}, "principal_values_in_HSE06_MHz": [14.5, 14.3, 13.8], "axis_of_b_in_HSE06": "0.99 0.11 -0.07"}, {"nucleus": "²⁹Si", "count": 2, "place_Å": "-2.26 -2.16 2.36", "from_the_nearest_atom_with_the_most_spin_Å": 4.11, "neighbours": "4 N at 1.72 to 1.74 Å", "spin_on_each_atom": {"HSE06": 0.0, "DD-PBE0": 0.0, "r²SCAN": -0.002, "PBEsol": 0.003}, "spin_in_its_sphere_in_HSE06": {"s": -0.003, "p": -0.007, "d": 0.005}, "isotropic_a_MHz": {"HSE06": 13.7, "DD-PBE0": 13.7, "r²SCAN": 12.2, "PBEsol": 8.74}, "axial_b_MHz": {"HSE06": 0.12, "DD-PBE0": 0.12, "r²SCAN": 0.13, "PBEsol": 0.03}, "principal_values_in_HSE06_MHz": [13.9, 13.6, 13.5], "axis_of_b_in_HSE06": "-0.30 0.95 0.04"}, {"nucleus": "²⁹Si", "count": 1, "place_Å": "-2.28 -2.16 -0.65", "from_the_nearest_atom_with_the_most_spin_Å": 4.12, "neighbours": "4 N at 1.71 to 1.74 Å", "spin_on_each_atom": {"HSE06": -0.002, "DD-PBE0": -0.002, "r²SCAN": -0.004, "PBEsol": 0.001}, "spin_in_its_sphere_in_HSE06": {"s": -0.003, "p": -0.008, "d": 0.005}, "isotropic_a_MHz": {"HSE06": 13.3, "DD-PBE0": 13.4, "r²SCAN": 10.1, "PBEsol": 6.74}, "axial_b_MHz": {"HSE06": 0.24, "DD-PBE0": 0.24, "r²SCAN": 0.18, "PBEsol": 0.1}, "principal_values_in_HSE06_MHz": [13.8, 13.3, 12.9]}, {"nucleus": "¹⁴N", "count": 1, "place_Å": "1.37 -1.63 3.67", "from_the_nearest_atom_with_the_most_spin_Å": 2.84, "neighbours": "3 Si at 1.74 to 1.77 Å", "spin_on_each_atom": {"HSE06": 0.097, "DD-PBE0": 0.096, "r²SCAN": 0.112, "PBEsol": 0.121}, "spin_in_its_sphere_in_HSE06": {"s": 0.004, "p": 0.072}, "isotropic_a_MHz": {"HSE06": 3.47, "DD-PBE0": 3.42, "r²SCAN": 4.68, "PBEsol": 2.61}, "core's_part_of_a_in_HSE06_MHz": -2.7, "axial_b_MHz": {"HSE06": 2.79, "DD-PBE0": 2.76, "r²SCAN": 3.17, "PBEsol": 3.19}, "principal_values_in_HSE06_MHz": [9.04, 0.71, 0.66], "axis_of_b_in_HSE06": "0.01 0.00 1.00", "quadrupole_coupling_eQVzz/h_MHz": {"HSE06": -1.36, "DD-PBE0": -1.37, "r²SCAN": -1.23, "PBEsol": -1.08}, "η_in_HSE06": 0.03}], "agreement_between_methods": {"about": "Each is against HSE06. The overlap is 1 − Σ|s − s′|/Σ(|s| + |s′|) over all atoms, and is 1 where their spins are the same. The counts and the mean are over the shells above that have a principal value of 5 MHz or more in HSE06, and the mean is of the changes' sizes, in the principal value whose axis lies nearest to that of HSE06's largest. DD-PBE0 has nearly HSE06's share of exact exchange in this host, so their agreement is little test.", "DD-PBE0": {"overlap_of_the_atoms'_spins": 0.99, "shells_with_the_same_sign_of_a": "6 of 6", "same_strongest_shell": true, "mean_change_in_the_largest_principal_value_percent": 0}, "r²SCAN": {"overlap_of_the_atoms'_spins": 0.86, "shells_with_the_same_sign_of_a": "6 of 6", "same_strongest_shell": true, "mean_change_in_the_largest_principal_value_percent": 15}, "PBEsol": {"overlap_of_the_atoms'_spins": 0.73, "shells_with_the_same_sign_of_a": "6 of 6", "same_strongest_shell": true, "mean_change_in_the_largest_principal_value_percent": 33}}, "host_crystal": {"space_group": "P6_3/m", "primitive_cell_Å": ["0.0000 0.0000 -2.9061", "3.8027 -6.5865 0.0000", "-7.6055 0.0000 0.0000"], "supercell_matrix": [[0, 2, 1], [0, 1, -1], [-4, -1, 0]], "nearest_image_Å": 13.2}, "run_times": ["a rough start in PBEsol or PBEsol+U, an HSE06 relaxation, and the couplings in HSE06 and then in the three other methods, in VASP (168 atoms): 4,033 s on 16 vCPUs (AMD EPYC)."]}